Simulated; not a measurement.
{"formula": "CsMn2GeI8", "space_group": "C2/m", "property": "electric field gradients and quadrupole couplings", "method": {"name": "r²SCAN+U+rVV10 (U = 1.7 eV on Mn)", "program": "dft", "known_error": "In our tests on 74 crystals, none a known magnet or with a U, 83 quadrupole couplings lay typically 10% from the measured ones, but small ones can be far off, and in four salts with nearly degenerate d orbitals Fe's Mössbauer splittings were mostly 1.6 to 3 times too large."}, "notes": ["The gradients are for atoms at rest. Vzz is the tensor's principal value of largest size. A coupling is the size of eQVzz/h, for the isotope's tabulated quadrupole moment Q (Stone, IAEA, INDC(NDS)-0833, 2021). A site's number counts its element's sites in the structure's order.", "Spin–orbit coupling is left out, which can move the gradients at and beside I. In our tests it moved some heavy elements' by next to nothing, and Bi's in Bi₂Se₃ by over half.", "The gradients are those of the magnetic state, whose order, uneven filling of the orbitals or slight distortion can give a site a gradient or an asymmetry that the structure's symmetry forbids. Where it makes a site's atoms differ, the largest is given. An NQR line leaves out the hyperfine field of that order, which would split it.", "The remaining notes are on the crystal's structure and ground state.", "r²SCAN+U+rVV10 can choose the wrong magnetic order, or give one to a crystal that really has none."], "caution": "Some of these results are doubtful; see the notes after them.", "values": {"sites": {"Cs": {"Vzz_1e21_V_per_m2": -5.56, "asymmetry": 0.72, "isotope": "133Cs", "quadrupole_coupling_size_MHz": 0.461, "highest_NQR_line_MHz": 0.093}, "Mn": {"Vzz_1e21_V_per_m2": -2.99, "asymmetry": 0.56, "isotope": "55Mn", "quadrupole_coupling_size_MHz": 23.9, "highest_NQR_line_MHz": 6.79}, "Ge": {"Vzz_1e21_V_per_m2": -1.35, "asymmetry": 0.09, "isotope": "73Ge", "quadrupole_coupling_size_MHz": 6.39, "highest_NQR_line_MHz": 1.06}, "I1": {"Vzz_1e21_V_per_m2": -43.2, "asymmetry": 0.98, "isotope": "127I", "quadrupole_coupling_size_MHz": 718, "highest_NQR_line_MHz": 190}, "I2": {"Vzz_1e21_V_per_m2": 28.7, "asymmetry": 0.11, "Vzz_axis": "towards a neighbouring Mn", "isotope": "127I", "quadrupole_coupling_size_MHz": 478, "highest_NQR_line_MHz": 143}, "I3": {"Vzz_1e21_V_per_m2": 39.4, "asymmetry": 0.62, "Vzz_axis": "at 47° to its shortest bond (to Mn)", "isotope": "127I", "quadrupole_coupling_size_MHz": 656, "highest_NQR_line_MHz": 185}}}, "structure": {"cell": {"a": 11.937, "b": 8.11, "c": 10.353, "beta": 100.93}, "sites": [["Cs", "2a", 0, 0, 0], ["Mn", "4i", 0.3871, 0, 0.7046], ["Ge", "2c", 0, 0, 0.5], ["I", "4i", 0.2342, 0, 0.4741], ["I", "4i", 0.3217, 0, 0.9352], ["I", "8j", 0.0446, 0.2507, 0.7025]], "relaxed_in": "r²SCAN+U+rVV10 (U = 1.7 eV on Mn)", "starting_structure": "a calculated one from the Alexandria database"}, "ground_state": {"method": "r²SCAN+U+rVV10", "program": "dft", "energy_above_hull_meV_per_atom": 115, "magnetic_order": "ferromagnetic"}, "notes_on_the_results": {"notes": ["By Löwdin's projections, I1's p orbital along the axis of Vzz holds 1.95 electrons, and the two across it 1.68 each on average; I2's p orbital along the axis of Vzz holds 1.73 electrons, and the two across it 1.89 each on average; I3's p orbital along the axis of Vzz holds 1.58 electrons, and the two across it 1.86 each on average. These counts move charge from anions to cations, so they compare only between sites with like neighbours, and to about 0.03 electron. In our tests such counts followed large changes of a gradient, but not always those of about 10%.", "At Cs, Mn and Ge, a coarser mesh of k-points may change the gradient by up to a quarter, or by 0.04 × 10²¹ V/m² where it is small.", "Where the asymmetry is near 1, Vzz's sign and axis say little.", "The remaining notes are on the crystal's structure and ground state.", "The electrons with a U may settle in several states, and this is the lowest that a search found in this cell.", "The crystal comes out as a metal with its U, which suits insulators: a U favours moments, and an order of charges or orbitals that would open a gap can be missed.", "Spin–orbit coupling takes the ground state's density of states at the Fermi level from 0.14 to 0.20 per eV per atom."]}, "run_times": {"this_property": ["r²SCAN+U+rVV10 single point with electric field gradients, 2 runs (12 atoms, spin-polarised): 1.7 min (180 k-points) and 3.4 min (384 k-points) on 16 vCPUs (Intel Xeon).", "r²SCAN+U+rVV10 single point (12 atoms, 196 k-points, spin-polarised): 3.1 min on 16 vCPUs (Intel Xeon).", "Together these used 2.2 vCPU-hours."]}}